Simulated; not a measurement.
{"formula": "CoNbTe2", "space_group": "Cmce", "property": "plasma frequency and Fermi velocity", "method": {"name": "r²SCAN+rVV10", "program": "The DFT code and BoltzTraP2 26.3.1", "known_error": "In our tests on 28 metals, its plasma frequencies missed the measured ones by 13% in the median and were mostly too high, most of all in the magnets Fe and FeSn, at 1.7 and 2.6 times the measured."}, "notes": ["BoltzTraP2 interpolated the bands from 1132 irreducible k-points. The sums over the Fermi surface are at 300 K, without spin–orbit coupling. The plasma frequency is Drude's, unscreened. All electrons are taken to have one mean free path λ, which isn't calculated. Correlations that make electrons heavier are left out.", "These are the figures of the magnetic order that is given, and can change much with that order.", "The remaining notes are on the crystal's structure and ground state.", "A measured crystal that otherwise matches it is reported with a distortion to a lower symmetry, which the calculated one lacks.", "r²SCAN+rVV10 can give a metal moments that are too large, or that the real one lacks, and can choose the wrong order."], "structure": {"cell": {"a": 7.863, "b": 14.681, "c": 6.292}, "sites": [["Co", "8f", 0, 0.0576, 0.1473], ["Nb", "8d", 0.2916, 0, 0], ["Te", "8e", 0.25, 0.1598, 0.25], ["Te", "8f", 0, 0.1106, 0.7544]], "relaxed_in": "r²SCAN+rVV10", "starting_structure": "a calculated one from the Materials Project"}, "values": {"plasma_frequency_eV": 1.65, "rms_fermi_velocity_1e5_m_per_s": 2.04, "resistivity_times_mean_free_path_1e-16_ohm_m2": 41.8, "lowest_plasma_frequency_eV": 0.72, "highest_plasma_frequency_eV": 2.12, "resistivity_times_mean_free_path_along_best_axis_1e-16_ohm_m2": 28.7, "resistivity_times_mean_free_path_along_worst_axis_1e-16_ohm_m2": 162}, "ground_state": {"method": "r²SCAN+rVV10", "program": "dft", "energy_above_hull_meV_per_atom": 78, "magnetic_order": "antiferromagnetic"}, "notes_on_the_results": {"notes": ["The plasma frequency is 2.12 eV along c, 1.79 along a and 0.72 along b, with a root mean square of 1.65. On their own k-mesh, these sums have 0.57 states per eV and atom at the Fermi level.", "The resistivity times λ is 28.7 × 10⁻¹⁶ Ω m² along c, 32.4 along a and 162 along b, with a harmonic mean of 41.8.", "The remaining notes are on the crystal's structure and ground state.", "The crystal lies 78 meV per atom above another structure of this formula, one built by analogy with a form of CoTaTe₂, in space group P3m1."]}, "run_times": {"this_property": ["r²SCAN+rVV10 single point with band energies, 9 runs (16 atoms, 280 k-points, spin-polarised): from 66 s (bands at 60 k-points) to 2.1 min (bands at 320 k-points) on 16 vCPUs (AMD EPYC), summing to 15 min.", "BoltzTraP2, band interpolation and Boltzmann transport, 4 runs (16 atoms, 14 bands): from 5 s (60 irreducible k-points) to 11 s (1,132 irreducible k-points) on 4 vCPUs (AMD EPYC), summing to 26 s.", "Together these used 4.0 vCPU-hours."]}}